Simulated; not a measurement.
{"formula": "KLiSO4", "space_group": "P6_3", "property": "Pockels effect", "method": {"name": "r²SCAN perturbation theory for χ⁽²⁾, the Raman tensors, the Born charges and the vibrations at Γ, in a clamped cell at 0 K and at low optical frequency", "program": "The DFT code, with our own scripts for combining those by Veithen, Gonze and Ghosez's formula", "known_error": "In our tests on ten bulk crystals with gaps over 1.5 eV in r²SCAN, a main entry was typically 16% from the measured one and 0.6 to 1.3 times it, but three or four times off against films of AlN and GaN, and other entries were rougher."}, "notes": ["r is in Voigt's notation, with x along a and z along c. Symmetry gives the entries that aren't listed, and all change sign in the inverted crystal.", "Each largest value is over all polarisations of the light and directions of the field. The field's sense, which isn't given, is the one that makes r positive, and its parts' signs follow that.", "A field E changes the refractive index n by −n³rE/2.", "The remaining notes are on the crystal's structure and ground state.", "The gap in r²SCAN is typically 20 to 30% too narrow, by our tests."], "values": {"largest_r_pm_per_V": 1.36, "largest_n3r_pm_per_V": 4.42, "largest_n3r_over_the_permittivity_along_the_field_pm_per_V": 0.84, "of_the_largest_r": {"light_polarised": "along c", "field": "along c", "electrons_part_pm_per_V": 0.6, "ions_part_pm_per_V": 0.76, "clamped_permittivity_along_the_field": 5.25, "vibrations_that_give_most": [{"frequency_cm-1": 131, "part_pm_per_V": 0.59, "kinetic_energy": "72% on K and 18% on O"}, {"frequency_cm-1": 1116, "part_pm_per_V": -0.37, "kinetic_energy": "57% on O and 43% on S"}, {"frequency_cm-1": 402, "part_pm_per_V": 0.25, "kinetic_energy": "87% on Li and 13% on O"}]}, "r_pm_per_V": {"r33": -1.36, "r51": 0.6, "r13": 0.53, "r41": -0.12}, "electrons_parts_pm_per_V": {"r33": -0.6, "r51": 0.38, "r13": 0.38, "r41": 0.0}, "ions_parts_pm_per_V": {"r33": -0.76, "r51": 0.21, "r13": 0.15, "r41": -0.12}, "refractive_indices_for_light_polarised": {"across c": 1.478, "along c": 1.48}}, "measured": ["The measured refractive index is 1.469, for light polarised along c, by immersion in index liquids, on a powder (Swanson et al., NBS Monograph 25, Section 3, 1964).", "The measured refractive index is 1.471, for light polarised in the basal plane, by immersion in index liquids, on a powder (Swanson et al., NBS Monograph 25, Section 3, 1964).", "An index that is measured with visible or near-infrared light lies above its long-wavelength limit, and the more so the nearer the light is to the gap.", "Measured: refractive index 1.474 (hexagonal 6, at 546 nm, in the basal plane).", "Measured: refractive index 1.4762 (single crystal, at 486 nm, along c).", "Measured: refractive index 1.4738 (II, at 546.1 nm, in the basal plane).", "Measured: refractive index 1.4703 (single crystal, at 656 nm, along c).", "Measured: refractive index 1.4717 (at 589 nm, along c, 298 K)."], "structure": {"cell": {"a": 5.11, "c": 8.71}, "sites": [["K", "2a", 0, 0, 0], ["Li", "2b", "1/3", "2/3", 0.1871], ["S", "2b", "1/3", "2/3", 0.7983], ["O", "2b", "1/3", "2/3", 0.9683], ["O", "6c", 0.0574, 0.3946, 0.7432]], "relaxed_in": "r²SCAN", "starting_structure": "a measured one from the Crystallography Open Database"}, "ground_state": {"method": "r²SCAN", "program": "dft", "energy_above_hull_meV_per_atom": 0, "magnetic_order": "none"}, "notes_on_the_results": {"notes": ["The electrons' response keeps r²SCAN's own gap, which is about 6.1 eV on its k-mesh, though a mesh can miss the band edges. The cell is clamped, as above its acoustic resonances, so the part that a piezoelectric strain adds is left out.", "The product n³r is largest for about the same light and field as r.", "The ratio of n³r to the clamped permittivity along the field is largest for about the same light and field as r."]}, "run_times": {"this_property": ["r²SCAN DFPT Raman tensors and χ⁽²⁾ with their ground state (14 atoms, 18 k-points, 48-point k-mesh for the density and further k-points of its own for the field's response): 22 s on 16 vCPUs (AMD EPYC).", "r²SCAN DFPT Γ-point phonons, permittivity and Born charges with their ground state (14 atoms, 75 k-points, further k-points of its own for the field's response): 23 s on 16 vCPUs (AMD EPYC).", "Together these used 12 vCPU-minutes."]}}